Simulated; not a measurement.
{"formula": "Cs2KAcBr6", "space_group": "P2_1/c", "property": "electric field gradients and quadrupole couplings", "method": {"name": "r²SCAN+rVV10", "program": "dft", "known_error": "In our tests on 74 crystals, 83 quadrupole couplings of various elements lay typically 10% from the measured ones, and within 25% four times in five, though small ones can be far off."}, "notes": ["The gradients are for atoms at rest. Vzz is the tensor's principal value of largest size. A coupling is the size of eQVzz/h, for the isotope's tabulated quadrupole moment Q (Stone, IAEA, INDC(NDS)-0833, 2021). A site's number counts its element's sites in the structure's order.", "We haven't compared a gradient at Ac with measurement, so the known error doesn't cover it.", "The values leave out spin–orbit coupling.", "The remaining notes are on the crystal's structure and ground state.", "The gap of a halide in r²SCAN+rVV10 is typically 25 to 35% too narrow, by our tests.", "With spin–orbit coupling a gap in r²SCAN+rVV10 is usually too narrow, so it needn't be nearer the real one than the gap without."], "structure": {"cell": {"a": 8.011, "b": 8.806, "c": 14.229, "beta": 123.12}, "sites": [["Cs", "4e", 0.2189, 0.0811, 0.751], ["K", "2a", 0, 0, 0], ["Ac", "2d", 0.5, 0, 0.5], ["Br", "4e", 0.1419, 0.1818, 0.454], ["Br", "4e", 0.2744, 0.7041, 0.4509], ["Br", "4e", 0.3521, 0.0254, 0.2551]], "relaxed_in": "r²SCAN+rVV10", "starting_structure": "a calculated one from the Alexandria database"}, "values": {"sites": {"Cs": {"Vzz_1e21_V_per_m2": -2.3, "asymmetry": 0.4, "isotope": "133Cs", "quadrupole_coupling_size_MHz": 0.19, "highest_NQR_line_MHz": 0.04}, "K": {"Vzz_1e21_V_per_m2": 0.54, "asymmetry": 0.3, "isotope": "39K", "quadrupole_coupling_size_MHz": 0.79, "highest_NQR_line_MHz": 0.401}, "Ac": {"Vzz_1e21_V_per_m2": 3.74, "asymmetry": 0.18}, "Br1": {"Vzz_1e21_V_per_m2": 3.97, "asymmetry": 0.55, "Vzz_axis": "towards a neighbouring Ac", "isotope": "79Br", "quadrupole_coupling_size_MHz": 29.6, "highest_NQR_line_MHz": 15.5}, "Br2": {"Vzz_1e21_V_per_m2": 4.93, "asymmetry": 0.68, "Vzz_axis": "towards a neighbouring Ac", "isotope": "79Br", "quadrupole_coupling_size_MHz": 36.8, "highest_NQR_line_MHz": 19.7}, "Br3": {"Vzz_1e21_V_per_m2": 4.06, "asymmetry": 0.61, "Vzz_axis": "towards a neighbouring Ac", "isotope": "79Br", "quadrupole_coupling_size_MHz": 30.3, "highest_NQR_line_MHz": 16.1}}}, "ground_state": {"method": "r²SCAN+rVV10", "program": "dft", "energy_above_hull_meV_per_atom": 45, "magnetic_order": "none"}, "notes_on_the_results": {"notes": ["By Löwdin's projections, Br1's p orbital along the axis of Vzz holds 1.79 electrons, and the two across it 1.83 each on average; Br2's p orbital along the axis of Vzz holds 1.78 electrons, and the two across it 1.84 each on average; Br3's p orbital along the axis of Vzz holds 1.79 electrons, and the two across it 1.83 each on average. These counts move charge from anions to cations, so they compare only between sites with like neighbours, and to about 0.03 electron. In our tests an imbalance of under 0.2 electron followed the gradient poorly."]}, "run_times": {"this_property": ["r²SCAN+rVV10 single point with electric field gradients (20 atoms, 60 k-points): 30 s on 16 vCPUs (Intel Xeon).", "r²SCAN+rVV10 single point (20 atoms, 60 k-points): 42 s on 16 vCPUs (Intel Xeon).", "Together these used 19 vCPU-minutes."]}}